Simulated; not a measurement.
{"formula": "NaBH4", "space_group": "P4_2/nmc", "property": "point defect", "of": {"defect": "Mg on Na's site"}, "method": {"name": "HSE06 supercell at one k-point, with the atoms held where r²SCAN left them after a search in PBEsol, and corrected for its size", "program": "VASP 6.6.1, with our DFT code for the band gap and the permittivities, and pydefect 0.10.1 for the correction"}, "notes": ["Charges from +1 to −1 were calculated, in a supercell of 96 atoms whose images lie 10.4 Å apart. There, at one mean-value k-point, away from Γ, VASP relaxed twelve defect structures with PBEsol, and then, with r²SCAN, the best at each charge that the defect held. A relaxation stops, often at its first step in the second functional, once it is predicted to gain under 4 meV more in the first or 8 meV in the second, and that gain is counted. One that runs out of steps may have up to 50 meV left. The size correction (after Kumagai and Oba) uses a static permittivity of 4.9 to 7.6 by axis.", "This Mg has its usual valence at a charge of +1, so at −1 the last electrons may be trapped on the host's atoms beside it, or lie in its own 3s shell. Only the nearest neighbours are listed, so longer bonds may be left out.", "The remaining notes are on the crystal's structure and ground state.", "The gap in r²SCAN is typically 20 to 30% too narrow, by our tests."], "caution": "Some of these results are doubtful; see the notes after them.", "structure": {"origin_choice": 2, "cell": {"a": 4.294, "c": 5.803}, "sites": [["Na", "2a", 0.75, 0.25, 0.75], ["B", "2b", 0.75, 0.25, 0.25], ["H", "8g", 0.25, 0.5175, 0.6295]], "relaxed_in": "r²SCAN", "starting_structure": "a calculated one from the Materials Project"}, "values": {"host_band_gap_eV": 7.62, "stable_charges": [1, -1], "further_charges_may_be_stable": true, "transition_levels": [{"charges": "+1/-1", "above_valence_band_eV": 6.03, "below_conduction_band_eV": 1.59}]}, "ground_state": {"method": "r²SCAN", "program": "our DFT code", "energy_above_hull_meV_per_atom": 0, "magnetic_order": "none"}, "notes_on_the_results": {"notes": ["VASP then ran HSE06 on three of the defect's structures and on the perfect cell, with the atoms held. Those are the states that were stable in r²SCAN or might become so, and the hybrid hasn't tested any other charge. The valence-band top is the perfect cell's highest level, moved by r²SCAN's step from its k-point to the true top, and the gap of 7.6 eV is HSE06's by our DFT code.", "As the Fermi level rises through the gap, the defect's charge goes from +1 to −1. (+1/−1) lies 6.03 eV above the valence-band top and 1.59 eV below the conduction-band bottom. It takes more than one electron at once, but there the charge 0 lies 0.05 eV higher, so near that a negative U isn't shown.", "Counting from the valence-band top, the study from r²SCAN's energies, in the same gap, has (+1/−1) at 6.14 eV.", "At a charge of +1, it has 8 H at 2.02 to 2.14 Å and 2 B at 2.47 to 2.50 Å, where Na had 12 H at 2.42 to 2.53 Å and 2 B at 2.90 Å (of which 4 H are now 2.97 to 3.03 Å away), and lies 0.6 Å off the site, and one H atom has moved 0.7 Å towards the defect's site. At a charge of −1, it has 11 H at 2.54 to 3.09 Å and 1 B at 3.00 Å, where Na had 12 H at 2.42 to 2.53 Å and 2 B at 2.90 Å (of which 1 B is now 3.48 Å away and 1 H is now 3.13 Å away), and lies 0.7 Å off the site, and 5 H atoms have moved 0.7 to 0.9 Å off their sites.", "HSE06 often makes so wide a gap too narrow, by a few tenths of an eV or, in the widest, by over 2 eV, so levels may lie further from one edge or both than is given, and one just inside the true gap may be missed.", "The remaining notes are on the crystal's structure and ground state.", "The crystal's relaxation began in space group P-42_1c with 12 atoms in the primitive cell, and ended within 0.03 Å of the higher symmetry of space group P4_2/nmc."], "on_the_method": {"known_error": "Twenty donors' levels were 0.13 eV from measured ones on average, but the eight deeper than 0.1 eV were 0.3 off and the worst 1.2."}}, "run_times": {"this_property": ["Our DFT code, r²SCAN single point, 2 runs (12 atoms): 4 s (96 k-points) and 6 s (360 k-points) on 4 vCPUs (Intel Xeon).", "Our DFT code, HSE06 single point with band energies (12 atoms, 54 k-points, bands at 4 k-points): 17 s on 16 vCPUs (AMD EPYC).", "Our DFT code, r²SCAN single point with band energies (12 atoms, 245 k-points, bands at 4 k-points): 5 s on 4 vCPUs (Intel Xeon).", "Our DFT code, r²SCAN DFPT Γ-point phonons, permittivity and Born charges with their ground state (12 atoms, 96 k-points, further k-points of its own for the field's response): 15 s on 16 vCPUs (AMD EPYC).", "pydefect, finite-size charge corrections, 12 runs: 2 to 4 s each on 4 vCPUs (AMD EPYC), summing to 30 s.", "Its runs, timed or not, include those on the perfect crystal, and the semilocal search for the defect's structures."]}}